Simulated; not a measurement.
{"formula": "MgAl2O4", "space_group": "P3m1", "property": "band gap under pressure", "method": {"name": "r²SCAN, from cells of slightly less and more volume with the shape and atoms relaxed, at 0 K", "program": "dft", "known_error": "In our tests of r²SCAN on nine mostly stiff crystals without moments, the gap's dE/d ln V was on average 1.0 eV from the measured one and its dE/dP 7 meV per GPa, though a soft crystal's error per GPa can be many times that."}, "notes": ["The remaining notes are on the crystal's structure and ground state.", "The gap in r²SCAN is typically 20 to 30% too narrow, by our tests."], "values": {"gap_slope_with_pressure_meV_per_GPa": 43.3, "gap_slope_with_log_volume_eV": -8.64, "least_direct_gap_slope_with_log_volume_eV": -8.63, "hydrostatic_bulk_modulus_GPa": 199}, "measured": ["Measured on MgAl2O4 (cubic spinel, Fd-3m): bulk modulus 200 GPa (Brillouin spectroscopy).", "Measured on MgAl2O4 (Fd-3m): bulk modulus 196.9 GPa (adiabatic).", "Measured on MgAl2O4 (Fd-3m): bulk modulus 194 GPa (300 K)."], "structure": {"cell": {"a": 5.704, "c": 14.024}, "sites": [["Mg", "1a", 0, 0, 0], ["Mg", "1a", 0, 0, 0.2421], ["Mg", "1a", 0, 0, 0.6205], ["Mg", "1b", "1/3", "2/3", 0.2851], ["Mg", "1b", "1/3", "2/3", 0.9123], ["Mg", "1c", "2/3", "1/3", 0.5771], ["Al", "1b", "1/3", "2/3", 0.6653], ["Al", "1c", "2/3", "1/3", 0.335], ["Al", "1c", "2/3", "1/3", 0.9574], ["Al", "3d", 0.1622, 0.8378, 0.4554], ["Al", "3d", 0.4972, 0.5028, 0.1214], ["Al", "3d", 0.8309, 0.1691, 0.79], ["O", "1a", 0, 0, 0.3816], ["O", "1a", 0, 0, 0.8552], ["O", "1b", "1/3", "2/3", 0.0482], ["O", "1b", "1/3", "2/3", 0.5334], ["O", "1c", "2/3", "1/3", 0.2042], ["O", "1c", "2/3", "1/3", 0.7179], ["O", "3d", 0.1634, 0.8366, 0.7129], ["O", "3d", 0.1794, 0.8206, 0.1922], ["O", "3d", 0.4932, 0.5068, 0.3796], ["O", "3d", 0.5191, 0.4809, 0.8681], ["O", "3d", 0.813, 0.187, 0.0434], ["O", "3d", 0.847, 0.153, 0.5282]], "relaxed_in": "r²SCAN", "starting_structure": "a calculated one from the Materials Project"}, "ground_state": {"method": "r²SCAN", "program": "dft", "energy_above_hull_meV_per_atom": 25, "band_gap_eV": 5.49, "magnetic_order": "none"}, "notes_on_the_results": {"notes": ["With 2% less and more volume (steps of 0.02 in ln V), and the shape and atoms relaxed, the pressure changes by +4.15 and −3.82 GPa, which is a bulk modulus of 199 GPa. Each 1% of volume changes a by 0.33% and c by 0.34%.", "The r²SCAN gap changes by +175 meV when squeezed and by −170 meV when stretched, so dE/d ln V is −8.64 eV and dE/dP is 43.3 meV per GPa.", "The gap stays direct, so the least direct gap has nearly the same slope.", "The remaining notes are on the crystal's structure and ground state.", "The crystal lies 25 meV per atom above another structure of this formula, a measured one (COD 9005807) in space group Fd-3m."]}, "run_times": {"this_property": ["r²SCAN relaxation in a fixed cell, 5 runs (42 atoms, 144 k-points): from 17 s (2 steps) to 28 s (4 steps) on 16 vCPUs (AMD EPYC), summing to 1.9 min.", "r²SCAN single point with band energies, 3 runs (42 atoms, 36 k-points): from 11 s (bands at 43 k-points) to 20 s (bands at 21 k-points) on 16 vCPUs, summing to 44 s.", "Together these used 43 vCPU-minutes."]}}